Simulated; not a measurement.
{"formula": "Ca2IrBiN", "space_group": "P4/mmm", "property": "orbital make-up of the electronic states", "method": {"name": "r²SCAN, with Löwdin's projections of the states", "program": "our DFT code", "known_error": "In our tests on 61 crystals, our DFT code and VASP agreed within 0.05 eV on a centre and 1 point on a share nine times in ten, but another choice of orbitals often changes a share by 10 to 60% of itself, and typically moves a centre by 0.1 eV, or by 0.3 for an early metal's d and 0.7 for a metal's p."}, "notes": ["Our DFT code projects the states on free atoms' orbitals, made orthogonal by Löwdin's method, and our own script averages over energy, so counts and shares are approximate.", "A shell's centre is the mean energy of the middle 80% of its filled states, over all its element's atoms, and its marks are the means around their 10% and 90% points. Its count includes its share of the bonds, so a formally empty shell has one too.", "What a shell has below the lowest energy that is counted, as in the 2s bands of N, O and F, is left out, so its count can be short.", "Energies are from the Fermi level, and states are counted down to −12 eV, or −17 for Bi 6s. A shell may have gaps between its marks, so its centre is a mean and needn't be a level. Weight in a distant band can pull a mark far out, and the centre too.", "Densities of states are of both spins, and are converged to about 5%, except beside narrow peaks and in dips. Those at the Fermi level are averaged over about 0.1 eV, so beside a steep edge they take in its tail.", "The rest of the states lies in shells that aren't named, such as most elements' outer s, or in no orbital, as between the atoms. Most metals' empty p shells aren't projected on, so their neighbours' counts and shares take in part of that weight.", "The empty d shell of Ca is projected on for the shares, and not for the counts.", "The d shell of Ca is wide enough to take in part of the neighbours' states, so its weight at the Fermi level can be too high.", "These states are calculated without spin–orbit coupling, which would split Bi 6p and Ir 5d."], "values": {"filled_shells": {"Ir 5d": {"electrons_per_atom": 7.7, "centre_eV": -2.67, "lower_mark_eV": -6.1, "upper_mark_eV": -0.8}, "Bi 6s": {"electrons_per_atom": 1.9, "centre_eV": -10.86, "lower_mark_eV": -11.4, "upper_mark_eV": -8.7}, "Bi 6p": {"electrons_per_atom": 4.4, "centre_eV": -2.25, "lower_mark_eV": -3.9, "upper_mark_eV": -0.5}, "N 2p": {"electrons_per_atom": 4.2, "centre_eV": -5.1, "lower_mark_eV": -7.5, "upper_mark_eV": -2.2}}, "states_at_the_fermi_level_per_eV_per_atom": 0.46, "mean_states_per_eV_per_atom_in_ranges_from_the_fermi_level": {"−1.5 to 0 eV": 0.51, "−0.3 to 0 eV": 0.45, "0 to 0.3 eV": 0.39, "0 to 1.5 eV": 0.29}, "shares_at_the_fermi_level_percent": {"Bi 6p": 35, "Ir 5d": 31, "Ca 3d": 14, "N 2p": 11, "Bi 6s": 1, "the rest": 9}, "states_at_the_fermi_level_per_eV_per_atom_of_its_element": {"Ca 3d": 0.16, "Ir 5d": 0.71, "Bi 6s": 0.019, "Bi 6p": 0.79, "N 2p": 0.25}}, "structure": {"cell": {"a": 5.427, "c": 3.713}, "sites": [["Ca", "2e", 0, 0.5, 0.5], ["Ir", "1a", 0, 0, 0], ["Bi", "1c", 0.5, 0.5, 0], ["N", "1b", 0, 0, 0.5]], "relaxed_in": "r²SCAN", "starting_structure": "a calculated one from the Alexandria database"}, "ground_state": {"method": "r²SCAN", "program": "our DFT code", "energy_above_hull_meV_per_atom": 97, "magnetic_order": "none"}, "notes_on_the_results": {"notes": ["Within 1.5 eV of the Fermi level the density of states, per eV and atom and averaged over about 0.1 eV, is highest (0.61) at −0.55 eV. Within 1.5 eV of the Fermi level it is lowest (0.25) at +0.60 eV."]}, "run_times": {"this_property": ["Our DFT code, r²SCAN single point with density of states, 2 runs (5 atoms, 490 k-points, 2,592-point k-mesh for the density of states): 27 to 29 s each on 4 vCPUs (AMD EPYC).", "Of these, the runs added for the analysis of the shells (methods run: r²SCAN) used 1.9 vCPU-minutes.", "Of these, the runs added for the analysis of the Fermi level (methods run: r²SCAN) used 1.8 vCPU-minutes.", "A calculation may also rest on runs that weren't added for it."]}}